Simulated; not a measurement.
{"formula": "NaPaCl14", "space_group": "P1", "property": "Bader charges", "method": {"name": "r²SCAN+rVV10, with Bader's analysis of the density", "program": "our DFT code", "known_error": "In our tests on over 100 crystals, our DFT code's and VASP's mean charges of an element differed by 0.01 e in the median, and by about 0.3 e at most, in perchlorates, where our DFT code's match a calculation with all the electrons."}, "notes": ["Sites are numbered by element in the order of the structure's list, and are given only where an element's atoms differ by 0.05 e or more.", "A Bader charge is not an oxidation state: in a salt it's usually smaller, and in an alloy it also counts how the atoms share the space.", "Our own script averages the atoms' charges, and gives any maximum of the density on a bond between two like atoms of a non-metal or metalloid to those atoms.", "The values leave out spin–orbit coupling.", "The remaining notes are on the crystal's structure and ground state.", "Few compounds of Pa have been made, so a missing competing phase is likelier than usual.", "Where empty 5f levels set the gap, that in r²SCAN+rVV10 can be far narrower than a hybrid functional's, and we haven't tested it against measurement.", "With spin–orbit coupling a gap in r²SCAN+rVV10 is usually too narrow, so it needn't be nearer the real one than the gap without."], "caution": "The crystal's structure or ground state is in some doubt; see the notes after the results.", "structure": {"cell": {"a": 6.731, "b": 6.509, "c": 10.72, "alpha": 92.62, "beta": 97.07, "gamma": 91.93}, "sites": [["Na", "1a", 0, 0, 0], ["Pa", "1a", 0.6384, 0.4684, 0.9256], ["Cl", "1a", -0.045, 0.6373, 0.8583], ["Cl", "1a", 0.2496, -0.0028, 0.2564], ["Cl", "1a", 0.2158, 1.0126, 0.6515], ["Cl", "1a", 0.0632, 0.2367, 0.5668], ["Cl", "1a", 0.1314, 0.7124, 0.1963], ["Cl", "1a", 0.3246, 0.2882, 0.9879], ["Cl", "1a", 0.4208, 0.3982, 0.3413], ["Cl", "1a", 0.4286, 0.6052, 0.7388], ["Cl", "1a", 0.5993, 0.7963, 1.0576], ["Cl", "1a", 0.8702, 0.7386, 0.4011], ["Cl", "1a", 0.7258, 0.1435, 0.805], ["Cl", "1a", 0.6305, 0.2552, 0.451], ["Cl", "1a", 0.714, 0.771, 0.5476], ["Cl", "1a", 0.8454, 0.3311, 0.123]], "relaxed_in": "r²SCAN+rVV10", "starting_structure": "a calculated one from the Alexandria database"}, "values": {"mean_charges_e": {"Na": 0.9, "Pa": 2.67, "Cl": -0.26}, "charges_of_unlike_sites_e": {"Cl1": -0.6, "Cl2": -0.01, "Cl3": 0.0, "Cl4": 0.0, "Cl5": -0.05, "Cl6": -0.61, "Cl7": 0.01, "Cl8": -0.53, "Cl9": -0.59, "Cl10": -0.02, "Cl11": -0.59, "Cl12": 0.02, "Cl13": -0.02, "Cl14": -0.6}, "mean_basin_volumes_Å3": {"Na": 9.8, "Pa": 17.6, "Cl": 30.4}}, "ground_state": {"method": "r²SCAN+rVV10", "program": "our DFT code", "energy_above_hull_meV_per_atom": 37, "magnetic_order": "none"}, "notes_on_the_results": {"notes": ["The basins leave out 3% of the cell, where the density is under 0.001 electrons per bohr³.", "The remaining notes are on the crystal's structure and ground state.", "The crystal's relaxation moved far from the starting structure.", "Started from a learned potential's guess instead, DFT relaxes the crystal into another form, with space group P1 and 29.19 Å³ per atom, which is 8 meV per atom lower, and which the energy above the hull doesn't count."]}, "run_times": {"this_property": ["Our DFT code, r²SCAN+rVV10 single point with Bader charges (16 atoms, 90 k-points): 1.9 min on 16 vCPUs (Intel Xeon)."]}}